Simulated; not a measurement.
{"formula": "La5Ga5Al2", "space_group": "C2/m", "property": "optical response and colour of a metal", "method": {"name": "r²SCAN", "program": "dft", "known_error": "In our tests on 21 metals, its reflectance near 633 nm missed the measured one by 4 percentage points in the median, but by 19 to 28 in copper, TiN and AuAl₂, and in an earlier test by 38 in VN."}, "notes": ["The spectrum is that of independent particles, without local fields or spin–orbit coupling. The free electrons' damping isn't calculated, but taken as 0.1 eV. The transitions between bands are smeared by 0.1 eV, and their lifetimes, which would smooth peaks and dips, are left out.", "A reflectance is a flat surface's at normal incidence, and the colour is that of its mirror reflection in daylight. They and ε are means over polarisations. The film is free-standing and has that mean ε, and the sunlight is AM1.5G. The sphere is far smaller than the wavelength, and a value for a range is a mean over photon energy.", "r²SCAN misplaces the f levels of La, so the transitions from or to them are unreliable.", "The lowest plasmon is taken as the first energy at which ε₁ rises through zero with an ε₂ under 2, or under 5 if that zero is sharp. The strongest peak of energy loss can lie far higher. Over 8 eV ε₁ often grazes zero, so the plasmon can be many eV wide, and another zero could have counted. Its energy hasn't been tested against measurement."], "structure": {"cell": {"a": 15.601, "b": 4.263, "c": 11.483, "beta": 124.84}, "sites": [["La", "2a", 0, 0, 0], ["La", "4i", 0.3054, 0, 0.4059], ["La", "4i", 0.3704, 0, 0.1881], ["Ga", "2c", 0, 0, 0.5], ["Ga", "4i", 0.0681, 0, 0.3416], ["Ga", "4i", 0.3084, 0, 0.874], ["Al", "4i", 0.3931, 0, 0.739]], "relaxed_in": "r²SCAN", "starting_structure": "a calculated one from the Alexandria database"}, "values": {"unscreened_plasma_energy_of_free_electrons_eV": 2.86, "least_unscreened_plasma_energy_over_polarisations_eV": 2.29, "polarisation_of_plasmon_and_onset": "in the direction in which the crystal conducts best", "lowest_plasmon_eV": 12.62, "interband_onset_eV": null, "reflectance_percent": {"450 nm": 53, "550 nm": 53, "633 nm": 56, "650 nm": 56}, "permittivity_at_633_nm": {"ε1": -1.5, "ε2": 21}, "interband_ε2": {"0.5 eV": 53, "0.75 eV": 38, "1 eV": 31, "1.25 eV": 27, "1.5 eV": 23, "2 eV": 20, "3 eV": 11, "5 eV": 8.4}, "plasmonic_quality_−ε1/ε2_at_633_nm": 0.07, "colour_CIELAB": {"L*": 78, "a*": 2, "b*": 2, "C*": 3}, "sunlight_absorbed_by_an_opaque_piece_percent": 43, "daylight_through_a_10_nm_film_percent": 25, "width_of_hyperbolic_range_eV": 0.0, "absorption_of_a_small_sphere_in_water_um2_per_um3": {"400 to 700 nm": 18, "700 to 1350 nm": 5.5}, "mean_interband_ε2_from_800_to_2500_nm": 33}, "ground_state": {"method": "r²SCAN", "program": "dft", "energy_above_hull_meV_per_atom": 84, "magnetic_order": "none"}, "notes_on_the_results": {"notes": ["The free electrons' plasma energy is 2.86 eV (3.6 along b, 2.6 at 11° from c and 2.3 at 46° from a). The plasmon is given for light polarised in the direction in which the crystal conducts best. That polarisation's ε₁ first rises through zero at 1.56 eV, but with an ε₂ of 19 that is too damped to count as a plasmon. The lowest zero that is sharp, or has little loss, is the plasmon at 12.62 eV.", "For light polarised in the direction in which the crystal conducts best, the ε₂ of the transitions between bands is already over 1 at 0.3 eV, the lowest energy that is looked at, so no onset is given. A clear window, in which it stays under 1 just above the plasmon, is looked for only where the plasmon lies under 5 eV.", "At 633 nm, by axis, ε is −4.0 + 16i at 51° from a, −1.8 + 19i along b and 1.3 + 28i at 16° from c. Depending on the polarisation, the reflectance runs from 55 to 58%, a contrast of 3 points.", "The absorption of a small sphere of it in water has no strong, clear peak between 0.5 and 5 eV, but rises to 59 μm² per μm³ by 5 eV. The sphere's plasmon needs ε₁ near −3.5 and a small ε₂.", "From 3.23 eV to 5.01 eV, ε₁ is negative for one polarisation and positive for another, and that is the widest of several such stretches. But to count as hyperbolic it has to be larger in size than ε₂ in both, and no such range is 0.05 eV wide. Within that stretch it comes nearest at 4.56 eV, where ε is −3.6 + 7.9i at 14° from c and 1.7 + 8.5i at 48° from a."]}, "run_times": {"this_property": ["r²SCAN single point with independent-particle optics (12 atoms, 200 k-points, 100-point k-mesh for the optics, 212 bands, k·p interpolation between the k-points): 59 s on 16 vCPUs (AMD EPYC)."]}}